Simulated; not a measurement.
{"formula": "HfNiRhPd", "space_group": "Pmmm", "property": "magnetocrystalline anisotropy and orbital moments", "method": {"name": "r²SCAN with spin–orbit coupling, in the projected form, by second variation, summed by tetrahedra", "program": "dft", "known_error": "On 20 ferromagnetic metals in our tests, given their measured structures and orders, it had the measured easy direction for 16 and the anisotropy constant within a factor of two for 10, but another order can reverse its sign. r²SCAN has no unique form for spins that can tilt. On 60 random magnets with small cells, in the DFT code but with smearing, older PAW data and coarser k-meshes, the spin–orbit part in its multicollinear form, which we trust less, differed from the projected form's by a median of 21%, and had the other sign for 6. In the projected form, second variation came within 10% of self-consistent runs for 56 of the 58 of those that had both."}, "notes": ["With so heavy an element, second variation can be a third off a self-consistent result.", "The anisotropy is for 0 K, and includes the dipolar energy. We haven't tested the orbital moments against measurements.", "The remaining notes are on the crystal's structure and ground state.", "r²SCAN can give a metal moments that are too large, or that the real one lacks, and can choose the wrong order."], "structure": {"cell": {"a": 3.795, "b": 3.831, "c": 4.002}, "sites": [["Hf", "1a", 0, 0, 0], ["Ni", "1g", 0, 0.5, 0.5], ["Rh", "1f", 0.5, 0.5, 0], ["Pd", "1d", 0.5, 0, 0.5]], "relaxed_in": "r²SCAN", "starting_structure": "a calculated one from the Alexandria database"}, "values": {"anisotropy_constant_MJ_per_m3": 0.11, "anisotropy_energy_meV_per_magnetic_atom": 0.041, "easy_axis": "a", "hard_axis": "b", "direction_is_clear_of_the_k_point_error": true, "spin_magnetisation_T": 0.13, "orbital_moments_μB": {"spins along a": {"Hf": -0.006, "Ni": 0.036, "Rh": 0.018, "Pd": 0.009}, "spins along c": {"Hf": -0.005, "Ni": 0.041, "Rh": 0.015, "Pd": 0.009}}}, "ground_state": {"method": "r²SCAN", "program": "dft", "energy_above_hull_meV_per_atom": 27, "magnetic_order": "ferromagnetic"}, "notes_on_the_results": {"notes": ["Spin–orbit coupling is added to the collinear state by second variation. In r²SCAN the spin moments within atomic spheres are Hf −0.06, Ni 0.53, Rh 0.22, Pd 0.11 μB.", "The easiest direction is a. Spins along c cost 0.041 meV per magnetic atom more, and along b, the hardest, 0.046. The barrier between the first two is K = 0.113 MJ/m³, to within about 0.030 from the k-points and how they are summed.", "In meV per magnetic atom, the energy along c less that along a is made of +0.0309 from spin–orbit coupling in second variation with smearing, +0.0094 from removing the smearing and +0.0007 from the dipolar fields between the atoms (without a sample's shape). Half the change in each element's spin–orbit energy is Hf −0.0437, Ni +0.0708, Rh +0.0064, Pd −0.0123. That splits what two elements cause together equally between them, and would add up to the first part if second order were exact.", "Orbital moments are means over a site's atoms, projected on orthogonalised (Löwdin) atomic orbitals, in second variation, and positive where parallel to the atom's spin.", "The anisotropy field 2|K|/M would be 2.17 T and the hardness 2.88, but no field, magnetic hardness or energy product is given as a value where μ₀M is under 0.2 T.", "The dipolar part is summed over the spin density of the run without spin–orbit coupling. It leaves out each atom's field on itself, taking an atom to be all the points that lie nearest to it.", "In its projected form, r²SCAN sees the spin density only along the direction that is being tested, so a tilt of the spins away from that direction has no exchange field.", "The finest k-mesh has 5,488 points. The directions' energies are summed on it by tetrahedra, which have no smearing but converge more slowly with the k-mesh. The density, the spin and orbital moments and the elements' shares have a Gaussian smearing of 0.1 eV. The PAW data and the cutoff, of 528 eV, are the defaults of the DFT code."]}, "run_times": {"this_property": ["r²SCAN single point (4 atoms, 686 k-points, spin-polarised): 17 s on 4 vCPUs (Intel Xeon).", "NumPy and SciPy, dipolar sum over the spin density: 1 s on 4 vCPUs (Intel Xeon).", "r²SCAN single point with force-theorem magnetic anisotropy, continued from the converged state (4 atoms, 686 k-points, 5,488-point k-mesh for the non-self-consistent bands, spin-polarised): 2.2 min on 4 vCPUs (Intel Xeon).", "Together these used 10 vCPU-minutes."]}}